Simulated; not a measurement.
{"title": "On NiCl₂(10-14) with one added NiCl₂ unit, one Ni atom takes 1 C₂H₅ in exchange for the surface's halide", "sort": "ligand exchange", "process": "A model of a step in thermal atomic layer etching. Materials and reagents are varied systematically, so this pair needn't be a known or workable etch.", "surface": "NiCl₂(10-14) with one added NiCl₂ unit. The reacting atom is the added Ni. As prepared it has 4 Cl as neighbours, of which 1 Cl is terminal. But the starting surface here is a rebuilt form that a search found, 0.07 eV below the prepared one in r²SCAN+rVV10, in which the Ni atom has moved 2.9 Å and has 4 Cl as neighbours.", "notation": "Each energy is that of its equation's right side less the left, so it's negative where energy is released. What isn't in square brackets is a gas.", "series": [{"series": "On chlorides, heavier halides and chlorinated surfaces, a metal atom takes 1 C₂H₅ in exchange for the surface's halide", "what_changes": "the surface", "here": "NiCl₂(10-14) with one added NiCl₂ unit"}, {"series": "On NiCl₂(10-14) with one added NiCl₂ unit, one Ni atom takes 1 of an anionic ligand in exchange for the surface's halide", "what_changes": "the ligand", "here": "C₂H₅"}, {"series": "On NiCl₂(10-14) with one added NiCl₂ unit, one Ni atom takes one C₂H₅ after another", "what_changes": "their number", "here": 1}], "method": {"slab": "The slab was cut from the crystal, at r²SCAN+rVV10's lattice, as a stoichiometric and nonpolar one whose ending the learned potential PET-MAD chose. Both its sides were relaxed in r²SCAN+rVV10 before its lowest atoms were held. One formula unit was then put on top, in the lowest place that the potential found, as a model of a rough surface. Its ions start in high spin, all parallel. The searches for lower electronic states keep that order, and no Hubbard U is used. For this record DFT relaxed all but the 18 held atoms of the slab's 75 (Ni₂₅Cl₅₀), in a periodic cell of 12.48 by 12.48 Å at 112° (1.44 nm²) that is 30 Å high.", "dft": "Plane-wave PAW DFT in our DFT code, with a cutoff of 570 eV (around which the plane waves fade out), the Γ point alone, Gaussian smearing of 0.02 eV and a dipole correction. Each gas is one molecule in a box, at the same cutoff. Structures were converged on r²SCAN+rVV10's own forces, to 0.03 eV/Å unless a doubt says otherwise, by our optimiser, in which a learned potential only chooses the next point. Each energy is then a single point with a search for lower electronic states, magnetic ones included. The values in HSE06-D3(BJ), rev-vdW-DF2, RPBE and ωB97M-V are such single points on r²SCAN+rVV10's structures, and not those methods' own minima or saddles. RPBE has no dispersion term, so can put a state that dispersion binds, as it does a large adsorbed molecule, far too high.", "search": "Each changed surface was searched with the potential PET-MAD-S 1.6, learned from r²SCAN without spin, with D3(BJ) added, in 288 to 480 relaxations from random starts, short hot dynamics, ligands placed anew and hops of anions. That potential was shown Mg in place of Ni, and Zn for the reacting atom, and in a second search Ni itself there, for low spin. The lowest forms were then annealed and ranked again by a second learned potential, for further starts. Only forms in which every ligand is whole and bonded to the reacting atom, and no other metal atom has moved by over 1.6 Å, were counted. Those counts include a deeper search, from new starts and with more moves of anions, for the surface without its Ni atom and 2 Cl. The vacancy was also searched without the limit on moves, which gained 0.1 eV at most. More starts were then made from these states' forms and their relatives' (with other ligands, or more or fewer, on this slab or a like one), and most were first relaxed and ranked with a second learned potential. Such a start led DFT to the given form of [the starting surface]. This record's counts and times leave out that ranking, and the starts that weren't kept. Molecules' shapes and spins were searched with the learned potential OrbMol-v2. DFT relaxed the lowest one or few of each, and its own lowest is given. A lower form may exist.", "crystal": "The bulk crystal is NiCl₂ in the space group R-3m, relaxed in r²SCAN+rVV10, with a 7×7×7 mesh of k-points. It starts as a ferromagnet, and its largest moment in μB ends at 1.7 in HSE06-D3(BJ), 1.5 in RPBE, 1.4 in rev-vdW-DF2, 1.6 in r²SCAN+rVV10 and 1.7 in ωB97M-V."}, "known_errors": ["This sort missed our check against the temperatures at which chlorosilanes and TiCl₄ begin to etch fluoride powders, which tests only an order. Over 17 cases, the energy of an atom's whole removal from one flat face in r²SCAN+rVV10 put 28 of 38 like pairs (74%) in the measured order, where the mark was 75% and chance gives 50%. Those cases rest on seven slabs, and no other ligand or sort of surface was tested.", "A search with twice the effort and another seed led DFT to a form of one of the changed surfaces over 0.1 eV lower in 11 of 46 repeated cases (by up to 1.33 eV). Those repeats were made without any deeper search. On halides, slabs with 1.5 to 2.1 times the atoms changed 12 cases' energies by 0.076 eV on average (2.1% of their mean size), and by at most 0.22. VASP, on the same structures and where it found the same total moments, changed 26 cases' energies by 0.035 eV on average (1.3% of their mean size), and by at most 0.18. A finer k-mesh changed 24 cases' energies by 0.007 eV on average (0.2% of their mean size), and by at most 0.08.", "With two or more ligands on the atom, one search alone can miss a far lower form. ", "Molecules and crystals passed our check of the changes between like cases, against measured or tabulated enthalpies, which include the vibrations that these energies lack. r²SCAN+rVV10's mean errors, with their shares of the enthalpies' mean size, were 0.17 eV (5%) for 19 sublimations of halides, 0.10 eV (9%) for 13 gaseous dimers and adducts, 0.31 eV (33%) for 9 gas reactions that each exchange two to four F for Cl (half of it from InF₃ alone) and 0.33 eV (35%) for 4 reactions that form gaseous acetylacetonates. In the first two groups its values mostly lie above the enthalpies. On r²SCAN+rVV10's structures the four shares were 4, 8, 50 and 52% in HSE06-D3(BJ); 11, 10, 39 and 46% in rev-vdW-DF2; 43, 42, 41 and 53% in RPBE; 4, 5, 35 and 24% in ωB97M-V.", "Energies are electronic ones, extrapolated to no smearing, with no zero-point, thermal or entropy terms and no spin–orbit coupling. They hold for this slab and coverage, and the slab's size wasn't varied for this case.", "These are differences between minima. No barrier was calculated, nor any decomposition of the ligands, and each gas is the one written molecule, though some would condense or form larger ones."], "values": [{"quantity": "energy to take up the last ligand from its acid", "definition": "[the starting surface] + C₂H₆ → [the surface with 1 C₂H₅ on its Ni atom and 1 Cl fewer] + HCl", "eV": {"r²SCAN+rVV10": 1.29, "HSE06-D3(BJ)": 1.71, "rev-vdW-DF2": 0.41, "ωB97M-V": 1.72}}, {"quantity": "energy for the atom to leave with its ligands", "definition": "[the surface with 1 C₂H₅ on its Ni atom and 1 Cl fewer] → [the surface without its Ni atom and 2 Cl] + NiCl(C₂H₅)", "eV": {"r²SCAN+rVV10": 1.88, "HSE06-D3(BJ)": 1.63, "rev-vdW-DF2": 1.69, "RPBE": 0.75, "ωB97M-V": 1.65}, "agreement": "The 4 methods with dispersion agree on the sign, and span 0.25 eV, or 13% of r²SCAN+rVV10's value. RPBE, without dispersion, has the same sign as r²SCAN+rVV10."}, {"quantity": "energy for the atom to leave as its plain halide", "definition": "[the starting surface] → [the surface without its Ni atom and 2 Cl] + NiCl₂", "eV": {"r²SCAN+rVV10": 1.54, "HSE06-D3(BJ)": 1.44, "rev-vdW-DF2": 1.03, "ωB97M-V": 1.49}}, {"quantity": "energy of the whole removal from this site", "definition": "[the starting surface] + C₂H₆ → [the surface without its Ni atom and 2 Cl] + NiCl(C₂H₅) + HCl", "eV": {"r²SCAN+rVV10": 3.16, "HSE06-D3(BJ)": 3.34, "rev-vdW-DF2": 2.1, "RPBE": 1.49, "ωB97M-V": 3.38}, "agreement": "The 4 methods with dispersion agree on the sign, and span 1.28 eV, or 41% of r²SCAN+rVV10's value. RPBE, without dispersion, has the same sign as r²SCAN+rVV10."}, {"quantity": "energy of the whole removal from the bulk crystal", "definition": "[one Ni atom's share of the bulk crystal] + C₂H₆ → NiCl(C₂H₅) + HCl", "eV": {"r²SCAN+rVV10": 4.23, "HSE06-D3(BJ)": 4.46, "rev-vdW-DF2": 3.1, "RPBE": 2.25, "ωB97M-V": 4.5}, "agreement": "The 4 methods with dispersion agree on the sign, and span 1.40 eV, or 33% of r²SCAN+rVV10's value. RPBE, without dispersion, has the same sign as r²SCAN+rVV10."}], "notes": ["With 1 C₂H₅, the Ni atom has moved 3.2 Å from its place in the rebuilt surface.", "For NiCl(C₂H₅), a form whose total moment is 2 μB larger lies only 0.23 eV higher in r²SCAN+rVV10. The other methods didn't calculate it.", "In rev-vdW-DF2 a slab has next to no gap where r²SCAN+rVV10 gives it one, so those values are less sure.", "RPBE's values are less sure, since the program warned of the starting surface (lower energy magnetic state)."], "states": {"about": "All of these are r²SCAN+rVV10's, unless a key names another method. An atom's number is its place in the cell, and a bonded neighbour is any atom within about 1.3 times the sum of the covalent radii. Atoms' moments are Hirshfeld's. A slab's gap and edges are those of the whole thin slab at its k-points, surface states and underside included, so they aren't the material's own. Where a molecule has no bound empty level, its LUMO is a state of its box. The dipole is the whole cell's, and is positive where its positive end is on top. Numbers differ from state to state. Positions are those of the reacting atom, its ligands and their bonded neighbours, or of the atoms around a vacancy, with the vacuum along +z.", "each": [{"state": "the starting surface", "formula": "Ni₂₅Cl₅₀", "other_starts_relaxed_by_dft_lie_higher_by_eV": [0.07], "bonded_neighbours_Å": {"Ni73": "Cl74 2.17, Cl75 2.17, Cl66 2.31, Cl57 2.39"}, "bonds_that_tie_it_to_the_surface_Å": {"Ni73": [2.17, 2.17, 2.31, 2.39]}, "bader_charges_e": {"Ni73": 1.08}, "moments_muB": {"cell": 50.0, "Ni73": 1.66, "sizes on the other Ni": "1.59 to 1.62"}, "gap_eV": {"r²SCAN+rVV10": 1.29, "HSE06-D3(BJ)": 3.14}, "band_edges_from_the_vacuum_eV": {"r²SCAN+rVV10": {"highest_filled": -6.88, "lowest_empty": -5.59}, "HSE06-D3(BJ)": {"highest_filled": -7.68, "lowest_empty": -4.53}}, "dipole_e_Å": -0.1, "positions_Å": "Cl57 4.58 16.04 13.82; Cl66 2.78 13.38 14.08; Ni73 3.72 14.78 15.66; Cl74 5.49 13.60 16.13; Cl75 1.97 15.98 16.12"}, {"state": "the surface with 1 C₂H₅ on its Ni atom and 1 Cl fewer", "formula": "Ni₂₅C₂H₅Cl₄₉", "other_starts_relaxed_by_dft_lie_higher_by_eV": [0.0, 0.48, 0.48, 0.48, 0.6, 0.67], "bonded_neighbours_Å": {"Ni73": "H80 1.61, C75 1.87, C76 2.07, Cl74 2.14, Cl61 2.25"}, "bonds_that_tie_it_to_the_surface_Å": {"Ni73": [2.14, 2.25]}, "ligands'_bonds_to_metal_atoms_Å": ["C₂H₅: C75–Ni73 1.87, C76–Ni73 2.07, H80–Ni73 1.61"], "rise_from_its_starting_place_Å": 0.17, "bader_charges_e": {"Ni73": 0.64, "C75": -0.11, "sum over the ligands": 0.04}, "moments_muB": {"cell": 48.0, "Ni73": 0.21, "sizes on the other Ni": "1.51 to 1.62"}, "gap_eV": {"r²SCAN+rVV10": 1.38, "HSE06-D3(BJ)": 3.11}, "band_edges_from_the_vacuum_eV": {"r²SCAN+rVV10": {"highest_filled": -5.76, "lowest_empty": -4.37}, "HSE06-D3(BJ)": {"highest_filled": -6.78, "lowest_empty": -3.67}}, "dipole_e_Å": 0.55, "positions_Å": "Cl61 5.49 11.31 13.79; Ni73 5.62 12.25 15.84; Cl74 7.73 11.94 16.03; C75 5.39 13.14 17.47; C76 4.03 12.93 16.98; H77 5.81 14.14 17.44; H78 5.73 12.53 18.31; H79 3.42 12.23 17.54; H80 4.02 12.40 15.90; H81 3.47 13.83 16.71"}, {"state": "C₂H₆", "formula": "C₂H₆", "bonded_neighbours_Å": {"H1": "C2 1.09"}, "bader_charges_e": {"H1": -0.02, "C2": 0.06}}, {"state": "HCl", "formula": "HCl", "bonded_neighbours_Å": {"H1": "Cl2 1.28"}, "bader_charges_e": {"H1": 0.29, "Cl2": -0.29}}, {"state": "the surface without its Ni atom and 2 Cl", "formula": "Ni₂₄Cl₄₈", "other_starts_relaxed_by_dft_lie_higher_by_eV": [0.0], "bonded_neighbours_Å": {"Cl57": "Ni16 2.41, Ni22 2.41, Ni23 2.41", "Cl65": "Ni22 2.30, Ni23 2.30", "Ni22": "Cl64 2.30, Cl65 2.30, Cl46 2.32, Cl55 2.41, Cl57 2.41", "Ni23": "Cl60 2.30, Cl65 2.30, Cl48 2.32, Cl72 2.41, Cl57 2.41", "Cl72": "Ni19 2.41, Ni23 2.41, Ni24 2.41", "Ni24": "Cl60 2.30, Cl61 2.30, Cl58 2.32, Cl72 2.41, Cl59 2.41", "Ni19": "Cl53 2.38, Cl50 2.39, Cl51 2.39, Cl58 2.39, Cl48 2.39, Cl72 2.41"}, "moments_muB": {"cell": 48.0, "sizes on the other Ni": "1.59 to 1.62"}, "gap_eV": {"r²SCAN+rVV10": 1.77, "HSE06-D3(BJ)": 3.66}, "dipole_e_Å": -0.01, "positions_Å": "Ni19 12.09 2.51 11.15; Ni22 6.80 3.92 13.48; Ni23 9.66 1.99 13.48; Ni24 12.52 0.06 13.48; Cl57 9.17 4.35 13.55; Cl65 7.41 1.73 13.86; Cl72 12.03 2.42 13.55"}, {"state": "NiCl(C₂H₅)", "formula": "NiC₂H₅Cl", "other_starts_relaxed_by_dft_lie_higher_by_eV": [0.23], "bonded_neighbours_Å": {"Ni1": "H9 1.60, C3 1.84, C4 2.06, Cl2 2.03"}, "bader_charges_e": {"Ni1": 0.56, "Cl2": -0.56, "C3": -0.09}, "homo_lumo_gap_eV": {"r²SCAN+rVV10": 1.93, "HSE06-D3(BJ)": 3.95}, "positions_Å": "Ni1 8.69 8.02 8.00; Cl2 8.35 6.31 6.97; C3 7.74 9.51 7.48; C4 8.56 9.99 8.61; H5 6.67 9.39 7.64; H6 8.00 9.83 6.48; H7 8.02 10.28 9.50; H8 9.33 10.72 8.35; H9 9.25 9.11 9.04"}, {"state": "NiCl₂", "formula": "NiCl₂", "bonded_neighbours_Å": {"Ni1": "Cl3 2.04, Cl2 2.04"}, "bader_charges_e": {"Ni1": 0.99, "Cl3": -0.49}, "moments_muB": {"molecule": 2.0, "Ni1": 1.55, "Cl2": 0.22, "Cl3": 0.22}}]}, "run_times": ["r²SCAN+rVV10 relaxation in our DFT code, with the learned potential PET-MAD choosing the steps, 12 runs (72 to 81 atoms): 136 to 1,817 s each on 16 vCPUs (AMD EPYC, Intel Xeon, Intel Xeon 6975P-C).", "r²SCAN+rVV10 single point in our DFT code, with a search for lower electronic states, 12 runs (72 to 81 atoms): 109 to 458 s each on 16 vCPUs (AMD EPYC, AMD EPYC 9755, Intel Xeon, Intel Xeon 6975P-C).", "search for low forms with the learned potential PET-MAD and D3(BJ), 6 runs (72 to 81 atoms): 557 to 1,167 s each on 16 vCPUs (AMD EPYC, Intel Xeon).", "search for low forms with the learned potential PET-MAD and D3(BJ) (75 atoms): 799 s on 32 vCPUs (AMD EPYC).", "rev-vdW-DF2 single point in our DFT code, with a search for lower electronic states, 3 runs (72 to 81 atoms): 93 to 314 s each on 16 vCPUs (AMD EPYC, AMD EPYC 9755).", "RPBE single point in our DFT code, with a search for lower electronic states, 3 runs (72 to 81 atoms): 63 to 140 s each on 16 vCPUs (AMD EPYC, AMD EPYC 9755, Intel Xeon).", "HSE06-D3(BJ) single point in our DFT code, with a search for lower electronic states, 2 runs (75 to 81 atoms): 23 to 26 s each on one H100.", "ωB97M-V single point in our DFT code, with a search for lower electronic states, 2 runs (75 to 81 atoms): 65 to 81 s each on one H100.", "anneals by molecular dynamics, and relaxations with a learned potential, and not DFT, 3 runs (72 to 81 atoms): 84 to 115 s each on one shared H100.", "search for a molecule's low forms with the learned potential OrbMol-v2, 4 runs (2 to 9 atoms): 9 to 27 s each on 8 vCPUs (AMD EPYC, Intel Xeon).", "r²SCAN+rVV10 relaxation of a molecule in our DFT code, with the learned potential OrbMol-v2 choosing the steps, 5 runs (2 to 9 atoms): 13 to 187 s each on 16 vCPUs (AMD EPYC, Intel Xeon).", "r²SCAN+rVV10 single point of a molecule in our DFT code, with a search for lower electronic states, 5 runs (2 to 9 atoms): 37 to 332 s each on 8 vCPUs (AMD EPYC, AMD EPYC 9755, Intel Xeon).", "rev-vdW-DF2 single point of a molecule in our DFT code, with a search for lower electronic states, 4 runs (2 to 9 atoms): 21 to 54 s each on 8 vCPUs (AMD EPYC, AMD EPYC 9755).", "RPBE single point of a molecule in our DFT code, with a search for lower electronic states, 4 runs (2 to 9 atoms): 9 to 52 s each on 8 vCPUs (AMD EPYC, AMD EPYC 9755).", "HSE06-D3(BJ) single point of a molecule in our DFT code, with a search for lower electronic states, 3 runs (2 to 9 atoms): 17 to 232 s each on 8 vCPUs (AMD EPYC, AMD EPYC 9755).", "ωB97M-V single point of a molecule in our DFT code, with a search for lower electronic states, 2 runs (2 to 8 atoms): 60 to 65 s each on 8 vCPUs (AMD EPYC).", "HSE06-D3(BJ) single point in our DFT code, with a search for lower electronic states (72 atoms): 20 s on one H200.", "ωB97M-V single point in our DFT code, with a search for lower electronic states (72 atoms): 67 s on one H200.", "a run of our DFT code that needed more memory (9 atoms): 453 s on 8 vCPUs (AMD EPYC 9755).", "ωB97M-V single point of a molecule in our DFT code, with a search for lower electronic states (9 atoms): 467 s on 16 vCPUs (AMD EPYC 9755).", "HSE06-D3(BJ) single point of a molecule in our DFT code, with a search for lower electronic states (3 atoms): 13 s on one H200.", "ωB97M-V single point of a molecule in our DFT code, with a search for lower electronic states (3 atoms): 22 s on one H200.", "r²SCAN+rVV10 single point of the bulk crystal in our DFT code, with a search for lower electronic states (3 atoms): 4 s on 16 vCPUs (AMD EPYC).", "rev-vdW-DF2 single point of the bulk crystal in our DFT code, with a search for lower electronic states (3 atoms): 5 s on 16 vCPUs (AMD EPYC).", "RPBE single point of the bulk crystal in our DFT code, with a search for lower electronic states (3 atoms): 4 s on 16 vCPUs (AMD EPYC).", "HSE06-D3(BJ) single point of the bulk crystal in our DFT code, with a search for lower electronic states (3 atoms): 46 s on 16 vCPUs (AMD EPYC).", "ωB97M-V single point of the bulk crystal in our DFT code, with a search for lower electronic states (3 atoms): 14 s on one H200."]}